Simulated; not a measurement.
{"formula": "Sr6FeIr2O12", "space_group": "C2/m", "property": "relaxed structure and formation energy", "method": {"name": "r²SCAN", "program": "Our DFT code, and our DFT code for spin–orbit coupling, in r²SCAN's locally collinear form", "known_error": "On oxides and halides in our tests, it missed measured formation enthalpies by 0.07 eV per atom and volumes by 1% on average. Its competing phases and elements may have used any of our builds. Put on one zero, their energies agreed within 0.13 meV per atom in nine of ten, but about one magnetic run in fifty ended in another state."}, "notes": ["A learned potential took the relaxation's first steps, and DFT finished it. No distortion of lower symmetry was looked for, except any that an order of spins or orbitals brings, so the crystal may be unstable against one.", "The hull is built from a list of measured and predicted phases of these elements, in the same method. Most of those were relaxed by a learned potential and then loosely by DFT, which in a few left the potential's cell as it was.", "In our tests the cohesive energies of 22 transition metals missed by 0.4 eV per atom on average, and a compound carries its elements' errors in proportion.", "The states at the Fermi level are averaged over about 0.1 eV.", "A label such as Sr1 counts that element's sites, in the structure's order.", "Our list of phases has no other structure of this formula, so none was compared.", "Without a U, r²SCAN can turn an insulating oxide or halide with moments into a metal.", "The magnetic orders were compared without spin–orbit coupling, which is strong on Ir, and can change which is lowest.", "r²SCAN can give a metal moments that are too large, or that the real one lacks, and can choose the wrong order."], "caution": "Some of these results are doubtful; see the notes after them.", "structure": {"cell": {"a": 16.596, "b": 5.525, "c": 6.891, "beta": 113.66}, "sites": [["Sr", "4i", 0.114, 0, 0.7078], ["Sr", "4i", 0.211, 0, 0.2919], ["Sr", "4i", 0.452, 0, 0.7115], ["Fe", "2a", 0, 0, 0], ["Ir", "4i", 0.3329, 0, 1], ["O", "4e", 0.25, 0.25, 0], ["O", "4i", 0.0538, 0, 0.3227], ["O", "4i", 0.281, 0, 0.6769], ["O", "4i", 0.3886, 0, 0.322], ["O", "8j", 0.0844, 0.2529, 0.0006]], "relaxed_in": "r²SCAN", "before_relaxation": {"source": "a guess, made by putting other elements into another crystal's structure, and relaxing or resizing it with learned potentials", "space_group": "C2/m", "cell": {"a": 16.621, "b": 5.536, "c": 6.905, "beta": 113.64}, "sites": [["Sr", "4i", 0.1139, 0, 0.7075], ["Sr", "4i", 0.2116, 0, 0.2915], ["Sr", "4i", 0.4523, 0, 0.7117], ["Fe", "2a", 0, 0, 0], ["Ir", "4i", 0.3333, 0, 0.9996], ["O", "4e", 0.25, 0.25, 0], ["O", "4i", 0.0533, 0, 0.323], ["O", "4i", 0.2807, 0, 0.6755], ["O", "4i", 0.3893, 0, 0.3228], ["O", "8j", 0.0841, 0.2515, 0.0017]]}}, "values": {"formation_energy_eV_per_atom": -2.321, "energy_above_hull_meV_per_atom": 0, "cohesive_energy_eV_per_atom": 5.36, "band_gap_eV": 0.0, "states_at_fermi_level_per_eV_per_atom": 0.07, "unenhanced_sommerfeld_coefficient_mJ_per_K2_per_mol_of_atoms": 0.17, "density_g_per_cm3": 6.65, "volume_Å3_per_atom": 13.78, "magnetic_order": "ferromagnetic", "kind_of_order_is_decided_in_this_method": false, "net_moment_μB_per_formula_unit": 8.0, "formation_energy_with_spin_orbit_eV_per_atom": -2.333, "band_gap_with_spin_orbit_eV": 0.0, "states_at_fermi_level_with_spin_orbit_per_eV_per_atom": null, "dimensions_of_bonding": 3, "is_polar": false, "nearest_neighbours_Å": {"Ir–O": 1.94, "Fe–O": 1.98, "Sr–O": 2.43}, "neighbours": {"Sr1, Sr2 and Sr3": "9 O at 2.43 to 2.87 Å", "Fe": "6 O (4 at 1.98 and 2 at 2.04 Å) [FeO₆ octahedron]", "Ir": "6 O at 1.94 to 2.04 Å [IrO₆ octahedron]", "O1": "2 Ir at 1.95 Å (180° apart) and 4 Sr at 2.72 Å", "O2": "1 Fe at 2.04 Å and 5 Sr at 2.43 to 2.77 Å", "O3": "1 Ir at 2.04 Å and 5 Sr (1 at 2.43 and 4 at 2.75 to 2.86 Å)", "O4": "1 Ir at 2.03 Å and 5 Sr at 2.46 to 2.87 Å", "O5": "1 Ir at 1.94 Å, 1 Fe at 1.98 Å (Ir–O–Fe 180°) and 4 Sr (1 at 2.65, 1 at 2.66 and 2 at 2.67 Å)"}, "shortest_distances_of_other_pairs_Å": {"Sr–Fe": 3.26, "Sr–Ir": 3.32, "Sr–Sr": 3.64, "Ir–Ir": 3.9, "Fe–Ir": 3.91}, "lowest_mixture_of_other_formulas": [{"formula": "Sr4FeIrO8", "space_group": "Cmmm", "share_of_atoms": 0.667, "formation_energy_eV_per_atom": -2.366, "structure_is_by_analogy": true}, {"formula": "Sr7Ir4O15", "space_group": "P2_1", "share_of_atoms": 0.275, "formation_energy_eV_per_atom": -2.135, "structure_is_by_analogy": true}, {"formula": "Sr4IrO6", "space_group": "R-3c", "share_of_atoms": 0.058, "formation_energy_eV_per_atom": -2.502, "structure_is_from": "the Materials Project"}], "energy_above_that_mixture_meV_per_atom": -11}, "notes_on_the_results": {"notes": ["The values with spin–orbit coupling rest on a further run, with no atom moved and the spins started along c. All the others leave it out. In our tests on six compounds, our DFT code and VASP differed by 0.01 eV per atom on average in the coupling's effect on the formation energy. The states vary steeply with energy near the Fermi level, so their average can be far from the density at that level itself.", "Another state ties with parallel spins, which are shown by convention.", "Through its 9 O, Sr1 shares faces with 5 Sr, 1 Fe and 3 Ir, edges with 4 Sr, and corners with 8 Sr and 1 Fe. Through its 9 O, Sr2 shares faces with 5 Sr, 1 Fe and 3 Ir, edges with 4 Sr, and corners with 8 Sr and 1 Ir. Through its 9 O, Sr3 shares faces with 5 Sr, 2 Fe and 2 Ir, edges with 4 Sr, and corners with 8 Sr and 1 Ir. Through its 6 O, Fe shares faces with 8 Sr, and corners with 2 Sr and 4 Ir. Through its 6 O, Ir shares faces with 8 Sr, and corners with 2 Sr, 2 Fe and 2 Ir (Ir–O–Ir 180°).", "The formation energy is relative to fcc Sr (ferromagnetic in r²SCAN, unlike the real metal; the moments lower that metal by about 8 meV per Sr atom), ferromagnetic bcc Fe, fcc Ir and O₂ molecules.", "The relaxed crystal is itself among the listed phases, one built by analogy with a form of Sr₆RuIr₂O₁₂.", "The magnetic order is undecided, since the lowest states are too close to rank with confidence.", "Its Fermi level lies about 0.6 eV below a gap of about 0.5 eV, with 3 holes between them for every 21 atoms.", "The spins' common axis was held where it started, and another may be lower in energy.", "With spin–orbit coupling, Ir's spin density can point many ways within each atom, and r²SCAN has no unique form for that. The run with it takes the locally collinear form, which follows the spin's direction at each point. The gap and Ir's spin can depend strongly on that choice, and on the code. The projected form, which is our DFT code's default and takes only the spin along one axis, tends to give narrower gaps, and the multicollinear form wider ones. None is known to be the most accurate. We haven't tested this form's energies or densities of states against another code.", "No value is given for the states at the Fermi level with spin–orbit coupling, since the states vary too steeply with energy there for an average to describe them."]}, "run_times": {"relaxation_and_ground_state": ["The learned potential PET-OMat, first guess at the structure, which DFT may not use (21 atoms): 13 s on 4 vCPUs (AMD EPYC).", "Our DFT code, r²SCAN single point (21 atoms, 32 k-points, spin-polarised): 37 s on 4 vCPUs (Intel Xeon).", "Our DFT code, r²SCAN single point, 24 runs: from 10 s (21 atoms, 100 k-points, light settings) to 3.1 min (42 atoms, 180 k-points, spin-polarised) on 16 vCPUs (Intel Xeon), summing to 19 min.", "Our DFT code, r²SCAN relaxation, 2 runs (spin-polarised): 34 s (21 atoms, 144 k-points, 5 steps) and 1.8 min (42 atoms, 40 k-points, 6 steps) on 16 vCPUs (Intel Xeon).", "Our DFT code, r²SCAN single point with band energies, 2 runs (21 atoms, 360 k-points, spin-polarised): 66 s (bands at 216 k-points) and 92 s (bands at 20 k-points) on 16 vCPUs (Intel Xeon).", "Our DFT code, r²SCAN single point (21 atoms, 72 k-points, with the density of states on a finer mesh, spin-polarised): 2.2 min on 16 vCPUs (Intel Xeon).", "Our DFT code, r²SCAN+SOC single point (21 atoms, 72 k-points, with the density of states on a finer mesh): 4.5 min on 16 vCPUs (Intel Xeon).", "Together these used 8.1 vCPU-hours."]}}